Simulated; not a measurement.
{"formula": "AgMg5S6", "space_group": "C2/m", "property": "relaxed structure and formation energy", "method": {"name": "r²SCAN", "program": "dft", "known_error": "On compounds other than oxides and halides in our tests, it missed measured formation enthalpies by 0.06 eV per atom and volumes by 1.6% on average. Its competing phases and elements may have used any of our builds. Put on one zero, their energies agreed within 0.13 meV per atom in nine of ten, but about one magnetic run in fifty ended in another state."}, "notes": ["A learned potential took the relaxation's first steps, and DFT finished it. No distortion of lower symmetry was looked for, except any that an order of spins or orbitals brings, so the crystal may be unstable against one.", "The hull is built from a list of measured and predicted phases of these elements, in the same method. Most of those were relaxed by a learned potential and then loosely by DFT, which in a few left the potential's cell as it was.", "In our tests the cohesive energies of 22 transition metals missed by 0.4 eV per atom on average, and a compound carries its elements' errors in proportion.", "The states at the Fermi level are averaged over about 0.1 eV.", "A label such as Mg1 counts that element's sites, in the structure's order.", "The formation energy is relative to fcc Ag, hcp Mg and orthorhombic S₈.", "Our list of phases has no other structure of this formula, so none was compared."], "values": {"formation_energy_eV_per_atom": -1.344, "energy_above_hull_meV_per_atom": 71, "cohesive_energy_eV_per_atom": 3.77, "band_gap_eV": 0.0, "states_at_fermi_level_per_eV_per_atom": 0.36, "unenhanced_sommerfeld_coefficient_mJ_per_K2_per_mol_of_atoms": 0.85, "density_g_per_cm3": 3.26, "volume_Å3_per_atom": 17.93, "magnetic_order": "none", "dimensions_of_bonding": 3, "is_polar": false, "nearest_neighbours_Å": {"Mg–S": 2.52, "Ag–S": 2.59}, "neighbours": {"Ag": "6 S (4 at 2.59 and 2 at 2.83 Å) [AgS₆ octahedron]", "Mg1": "6 S (2 at 2.52 and 4 at 2.62 Å) [MgS₆ octahedron]", "Mg2": "6 S (2 at 2.57, 2 at 2.58 and 2 at 2.70 Å) [MgS₆ octahedron, angles 87 to 94°]", "Mg3": "6 S (2 at 2.56, 2 at 2.64 and 2 at 2.65 Å) [MgS₆ octahedron, angles 88 to 94°]", "S1": "5 Mg (1 at 2.52, 2 at 2.56 and 2 at 2.57 Å) and 1 Ag at 2.83 Å", "S2": "5 Mg at 2.58 to 2.70 Å and 1 Ag at 2.59 Å"}, "shortest_distances_of_other_pairs_Å": {"Mg–Mg": 3.54, "Ag–Mg": 3.65}, "lowest_mixture_of_other_formulas": [{"formula": "MgS", "space_group": "Fm-3m", "share_of_atoms": 0.833, "formation_energy_eV_per_atom": -1.677, "structure_is_from": "the Materials Project"}, {"formula": "AgS2", "space_group": "Pa-3", "share_of_atoms": 0.083, "formation_energy_eV_per_atom": -0.08, "structure_is_by_analogy": true}, {"formula": "Ag2S", "space_group": "Cmcm", "share_of_atoms": 0.083, "formation_energy_eV_per_atom": -0.125, "structure_is_from": "the Materials Project"}], "energy_above_that_mixture_meV_per_atom": 71}, "structure": {"cell": {"a": 6.472, "b": 11.02, "c": 6.476, "beta": 111.34}, "sites": [["Ag", "2a", 0, 0, 0], ["Mg", "2d", 0, 0.5, 0.5], ["Mg", "4g", 0, 0.3351, 0], ["Mg", "4h", 0, 0.1605, 0.5], ["S", "4i", 0.2663, 0, 0.7378], ["S", "8j", 0.2452, 0.1685, 0.2496]], "relaxed_in": "r²SCAN", "before_relaxation": {"source": "a calculated one from the Alexandria database", "space_group": "C2/m", "cell": {"a": 6.503, "b": 11.083, "c": 6.502, "beta": 111.27}, "sites": [["Ag", "2a", 0, 0, 0], ["Mg", "2d", 0, 0.5, 0.5], ["Mg", "4g", 0, 0.3347, 0], ["Mg", "4h", 0, 0.1604, 0.5], ["S", "4i", 0.2668, 0, 0.738], ["S", "8j", 0.2456, 0.1689, 0.2502]]}}, "notes_on_the_results": {"notes": ["Through its 6 S, Ag shares edges with 12 Mg, and corners with 6 Mg. Through their 6 S, Mg1 and Mg3 each share edges with 2 Ag and 10 Mg, and corners with 2 Ag and 4 Mg (Mg–S–Mg 173 to 179°). Through its 6 S, Mg2 shares edges with 3 Ag and 9 Mg, and corners with 6 Mg (Mg–S–Mg 173 to 179°).", "Weak moments appear on a coarse mesh of k-points, but not on the finest.", "Its Fermi level lies about 0.6 eV below a gap of about 2.3 eV, with 1 hole between them for every 12 atoms."]}, "run_times": {"relaxation_and_ground_state": ["The learned potential PET-MAD, first guess at the structure, which DFT may not use (12 atoms): 15 s on 4 vCPUs (AMD EPYC).", "r²SCAN single point, 2 runs (12 atoms): 12 s (160 k-points, light settings) and 13 s (36 k-points, spin-polarised) on 4 vCPUs (AMD EPYC).", "r²SCAN single point, 5 runs (12 atoms, spin-polarised): from 10 s (160 k-points, light settings) to 26 s (448 k-points) on 16 vCPUs (AMD EPYC), summing to 89 s.", "r²SCAN relaxation, 2 runs (12 atoms, 192 k-points, spin-polarised, 9 steps): 32 to 38 s each on 16 vCPUs (AMD EPYC).", "r²SCAN single point with band energies (12 atoms, 6×6×6 k-mesh, bands at 302 k-points): 13 s on 16 vCPUs (AMD EPYC).", "Together these used 49 vCPU-minutes."]}}